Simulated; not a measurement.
{"formula": "CuSc6I10", "space_group": "P-1", "property": "relaxed structure and formation energy", "method": {"name": "r²SCAN+rVV10", "program": "our DFT code"}, "notes": ["A learned potential took the relaxation's first steps, and DFT finished it. No distortion of lower symmetry was looked for, except any that an order of spins or orbitals brings, so the crystal may be unstable against one.", "The values with spin–orbit coupling rest on a further run, with no atom moved. All the others leave it out. In our tests on six compounds, our DFT code and VASP differed by 0.01 eV per atom on average in the coupling's effect on the formation energy.", "The hull is built from a list of measured and predicted phases of these elements, in the same method. Most of those were relaxed by a learned potential and then loosely by DFT, which in a few left the potential's cell as it was.", "In our tests the cohesive energies of 22 transition metals missed by 0.4 eV per atom on average, and a compound carries its elements' errors in proportion.", "The states at the Fermi level are averaged over about 0.1 eV.", "A label such as Sc1 counts that element's sites, in the structure's order.", "The formation energy is relative to fcc Cu, hcp Sc (ferromagnetic in r²SCAN+rVV10, unlike the real metal; the moments lower that metal by about 40 meV per Sc atom) and solid I₂.", "Our list of phases has no other structure of this formula, so none was compared.", "r²SCAN binds monovalent Cu in halides too weakly against divalent Cu and the metal, by 0.3 to 0.5 eV for each Cu atom in our tests against measurement. So it makes the real CuCl, CuBr and CuI unstable, and halides with less Cu too stable."], "values": {"formation_energy_eV_per_atom": -1.182, "energy_above_hull_meV_per_atom": 9, "cohesive_energy_eV_per_atom": 3.77, "band_gap_eV": 0.0, "states_at_fermi_level_per_eV_per_atom": 0.5, "unenhanced_sommerfeld_coefficient_mJ_per_K2_per_mol_of_atoms": 1.17, "density_g_per_cm3": 4.92, "volume_Å3_per_atom": 31.84, "magnetic_order": "none", "formation_energy_with_spin_orbit_eV_per_atom": -1.166, "band_gap_with_spin_orbit_eV": 0.0, "states_at_fermi_level_with_spin_orbit_per_eV_per_atom": 0.5, "dimensions_of_bonding": 3, "is_polar": false, "nearest_neighbours_Å": {"Cu–Sc": 2.53, "Sc–I": 2.86}, "neighbours": {"Cu": "6 Sc (2 at 2.53, 2 at 2.54 and 2 at 2.55 Å) [octahedron, angles 87 to 93°]", "Sc1": "1 Cu at 2.54 Å, 5 I at 2.86 to 3.18 Å and 3 Sc (1 at 3.50, 1 at 3.59 and 1 at 3.60 Å)", "Sc2 and Sc3": "1 Cu at 2.53 to 2.55 Å, 5 I at 2.86 to 3.16 Å and 4 Sc at 3.50 to 3.70 Å", "I1, I2 and I3": "3 Sc at 2.91 to 3.18 Å", "I4": "2 Sc at 2.86 Å (75° apart)", "I5": "4 Sc (2 at 3.01, 1 at 3.02 and 1 at 3.05 Å)"}, "lowest_mixture_of_other_formulas": [{"formula": "CuSc7I12", "space_group": "R-3", "share_of_atoms": 0.98, "formation_energy_eV_per_atom": -1.21, "structure_is_by_analogy": true}, {"formula": "ScCu", "space_group": "Pm-3m", "share_of_atoms": 0.02, "formation_energy_eV_per_atom": -0.264, "structure_is_from": "the Materials Project"}], "energy_above_that_mixture_meV_per_atom": 9}, "structure": {"cell": {"a": 7.16, "b": 9.128, "c": 9.159, "alpha": 107.15, "beta": 96.94, "gamma": 104.55}, "sites": [["Cu", "1a", 0, 0, 0], ["Sc", "2i", 0.0301, 0.7167, 0.9158], ["Sc", "2i", 0.1116, 0.0375, 0.7577], ["Sc", "2i", 0.3511, 0.1237, 0.164], ["I", "2i", 0.0877, 0.3697, 0.8179], ["I", "2i", 0.2093, 0.7351, 0.6466], ["I", "2i", 0.2667, 0.0901, 0.4626], ["I", "2i", 0.3568, 0.4525, 0.2733], ["I", "2i", 0.4544, 0.8142, 0.0942]], "relaxed_in": "r²SCAN+rVV10", "before_relaxation": {"source": "a guess, made by putting other elements into another crystal's structure, and relaxing or resizing it with learned potentials", "space_group": "P-1", "cell": {"a": 7.204, "b": 9.221, "c": 9.239, "alpha": 106.95, "beta": 96.73, "gamma": 104.22}, "sites": [["Cu", "1a", 0, 0, 0], ["Sc", "2i", 0.031, 0.7196, 0.9183], ["Sc", "2i", 0.1114, 0.0408, 0.7608], ["Sc", "2i", 0.3481, 0.1217, 0.1627], ["I", "2i", 0.0896, 0.3714, 0.8199], ["I", "2i", 0.2158, 0.7418, 0.6531], ["I", "2i", 0.2624, 0.0875, 0.4609], ["I", "2i", 0.3501, 0.4472, 0.2735], ["I", "2i", 0.4554, 0.8147, 0.0944]]}}, "notes_on_the_results": {"notes": ["Through its 5 I, Sc1 shares edges with 2 Sc, and corners with 6 Sc (Sc–I–Sc 75 to 172°). Through its 5 I, Sc2 shares edges with 2 Sc, and corners with 7 Sc (Sc–I–Sc 74 to 172°). Through its 5 I, Sc3 shares edges with 3 Sc, and corners with 5 Sc (Sc–I–Sc 74 to 172°). That count leaves out Cu.", "The relaxed crystal is itself among the listed phases, one built by analogy with a form of Y₆RuI₁₀.", "Weak moments appear on a coarse mesh of k-points, but the finest leaves only a net 0.21 μB in its cell of 17 atoms, which counts as a trace.", "Its Fermi level lies about 0.2 eV above a gap of about 0.5 eV, with 1 electron between them for every 17 atoms."], "on_the_method": {"known_error": "On compounds with a large volume per atom in our tests, it missed measured formation enthalpies by 0.06 eV per atom and volumes by 1.7% on average. Its competing phases and elements may have used any of our builds. Put on one zero, their energies agreed within 0.13 meV per atom in nine of ten, but about one magnetic run in fifty ended in another state."}}, "run_times": {"relaxation_and_ground_state": ["The learned potential PET-MAD, first guess at the structure, which DFT may not use (17 atoms): 10 s on 4 vCPUs (Intel Xeon).", "Our DFT code, r²SCAN+rVV10 single point, 6 runs (17 atoms): from 10 s (60 k-points, light settings) to 98 s (180 k-points, spin-polarised) on 16 vCPUs (AMD EPYC), summing to 4.3 min.", "Our DFT code, r²SCAN+rVV10 relaxation (17 atoms, 80 k-points, spin-polarised, 5 steps): 55 s on 16 vCPUs (AMD EPYC).", "Our DFT code, r²SCAN+rVV10 single point with band energies (17 atoms, 96 k-points, bands at 238 k-points): 35 s on 16 vCPUs (AMD EPYC).", "Our DFT code, r²SCAN+rVV10 single point with density of states (17 atoms, 36 k-points, 288-point k-mesh for the density of states): 18 s on 16 vCPUs (AMD EPYC).", "Our DFT code, r²SCAN+rVV10+SOC single point with density of states (17 atoms, 36 k-points, 288-point k-mesh for the density of states): 2.9 min on 16 vCPUs (Intel Xeon).", "Together these used 2.4 vCPU-hours."]}}